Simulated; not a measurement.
{"what": "The least recoil energy that knocks Hf off a surface, as in sputtering and in the ion step of plasma atomic layer etching", "surface": "a rearranged form of bare monoclinic HfO₂(001), then modified (O replaced by 2 F: 1 in the cell, or 0.9 per nm²)", "kick": "It's given to the Hf atom, along the outward normal.", "series": "Other records change the material, its ending, the modifier, its coverage, the kicked atoms or the angle.", "method": "Born–Oppenheimer molecular dynamics in plane-wave PAW DFT, with r²SCAN in VASP, a cutoff of 400 eV and no dipole correction. It has Γ alone, Gaussian smearing of 0.08 eV, whose free energy it follows, and the PAW files F, Hf_pv and O.", "search": "The kicked atoms are given one common velocity, and the rest start still, at 0 K. Velocity Verlet moves them on VASP's forces, with no thermostat and a time step that keeps each move under about 0.1 Å. As bonds stretch, the electrons are solved again from spin-polarised starts, and a lower state is taken. A trial near the threshold then goes back to about where that state became the lower. The energy that it still gains is added to the outward motion of the kicked atoms and their ligands. A trial ends once the leading atom has turned back, or has come clear, with whatever it carries, by 2.5 Å more than the covalent radii's sum and at least 4 Å, or by 0.8 Å less once it's over the whole slab and pulled by under 0.2 eV/Å. One that does neither in 1.6 ps or 700 steps, or that nears the slab's next image, counts as not leaving. One that is clear counts as leaving if it has energy to spare. That is its kinetic energy along the normal, less the binding that remains and the numerical drift of the total energy, of which a hot molecule, or one with atoms that weren't kicked, is charged only its rise's share. The binding comes from the slab and the fragment calculated apart, each neutral and as it stands. Kicks are tried until one that takes it off and one that doesn't lie within 6%. That assumes that a stronger kick never does less, which can fail where the atom runs into others or can take them with it. Where that seemed likely, a weaker kick was tried too.", "limits": "This is one site and one direction, and counts only the first flight. What leaves is taken to be neutral, and the electrons stay in their lowest state that was found. Their total spin is free to change, which a real flight may be too quick for, and would then cost more. There are no vibrations, which would spread the threshold, and no spin–orbit coupling, which would lower it for a heavy open-shell atom. It isn't the ion energy at which sputtering begins, since an ion passes on only part of its energy, and that has to be turned outwards.", "check_against_measurements": "Three thresholds in r²SCAN were checked against electron-beam damage. A threshold's largest part is the energy to free an atom, which was checked by 24 elements' cohesive energies, without zero-point or spin–orbit terms. In r²SCAN those are a mean of 0.36 eV (6%) off, and the differences between elements 0.51 eV (25%), of which 94% have the right sign. The three thresholds meet the marks that were set beforehand, and those differences miss theirs, of 20%. Neither check has a surface of this sort, so it's unchecked.", "slab": "Hf₃₂F₂O₆₃, over 106 Å². The slab was cut from the bulk crystal, with 4 trilayers, of which the lowest is held. Its back is bare and relaxed. All that, and any count in its name, describes the surface as it was first made. A further search with nothing added, on learned potentials and then in DFT, found a rearranged form, which is the start here. Its energy against the first, in eV a cell, is -0.35 in r²SCAN+rVV10, -0.07 in RPBE and -0.15 in rev-vdW-DF2. Back bonds broken: 2 Hf–O. New ones: 2 Hf–O. A real surface needn't have this form. The modified layer is the lowest, in r²SCAN+rVV10 in our DFT code, of those that learned potentials proposed after 4,955 trial structures. A plasma leaves a layer that is less ordered, and often thicker. Its lattice is r²SCAN+rVV10's, from our DFT code. Its free atoms were relaxed in r²SCAN in VASP, to a largest force of 0.04 eV/Å.", "threshold_in_r²SCAN": {"eV": 22.7, "between_eV": [22.25, 23.09], "found": "where the spare energy vanishes, by interpolation", "the_Hf_leaves_just_above_it_as": "HfFO₂", "note": "After a kick of 22.25 eV, HfFO₂ comes clear, but too slowly along the normal to get away. It then still has 2.3 eV of sideways motion, and wasn't followed further, so it might bounce off, and a kick under this threshold remove it in the end."}, "the_kicked_atoms": {"about": "In r²SCAN, before the kick. Bonds are judged by distance, up to 1.25 times the covalent radii's sum, but none is counted between a compound's cations, and only one for an H on a non-metal. Bader's charges scatter by about 0.1 e between like atoms.", "kicked_mass_Da": 178.5, "depth_of_the_Hf_under_the_highest_atom_Å": 1.42, "bonds_to_the_rest_Å": {"Hf–O": [2.0, 2.05, 2.05, 2.16, 2.21, 2.54], "Hf–F": [2.33]}, "in_the_way": "Going straight, a kicked Hf would pass 1.85 Å from F 96. They're 2.33 Å apart at rest, and their covalent radii sum to 2.32. That atom is carried off too.", "Bader_charges_e": {"the_kicked_Hf": 2.63, "mean_of_the_atoms_that_hold_it": {"F": -0.75, "O": -1.28}}, "the_slab's_gap_on_these_k_points_eV": 4.29}, "frozen_removal_energy": {"about": "The energy to take the kicked atoms far away with every atom frozen, theirs and the slab's, as single points on the r²SCAN structure. The slab and the free atoms are each neutral, and each the lowest that a few starting spins led to. The other methods start from r²SCAN's electronic states, and only rVV10 has long-range dispersion. Nothing relaxes, so it's more than a desorption energy.", "eV": {"r²SCAN": 25.31, "r²SCAN+rVV10": 25.65, "PBEsol": 25.51, "RPBE": 23.04, "HSE06": 25.16}, "the_methods": "agree that it costs energy", "spread_eV": 2.61, "spread_%_of_r²SCAN's": 10.3, "moments_in_r²SCAN_μB": {"free Hf": 2, "the slab that is left": 4.0}}, "trials_in_r²SCAN": [{"kick_eV": 21.44, "outcome": "the Hf turned back", "after_fs": 321, "steps_calculated": 130, "highest_rise_Å": 5.55, "drift_of_the_total_energy_%_of_the_kick": 2.9}, {"kick_eV": 22.25, "outcome": "HfFO₂ comes clear, but would fall back", "after_fs": 450, "steps_calculated": 202, "highest_rise_Å": 6.34, "kinetic_energy_along_the_normal_eV": 0.0, "binding_that_remains_eV": 0.76, "spare_eV": -0.95, "gained_by_changes_of_spin_state_eV": 0.03, "drift_of_the_total_energy_%_of_the_kick": 2.6}, {"kick_eV": 23.09, "outcome": "HfFO₂ leaves", "after_fs": 270, "steps_calculated": 121, "highest_rise_Å": 6.42, "kinetic_energy_along_the_normal_eV": 1.76, "binding_that_remains_eV": 0.52, "spare_eV": 0.97, "gained_by_changes_of_spin_state_eV": 0.04, "drift_of_the_total_energy_%_of_the_kick": 2.0}, {"kick_eV": 24.36, "outcome": "HfFO₂ leaves", "after_fs": 240, "steps_calculated": 115, "highest_rise_Å": 6.56, "kinetic_energy_along_the_normal_eV": 3.68, "binding_that_remains_eV": 0.63, "spare_eV": 2.73, "gained_by_changes_of_spin_state_eV": 0.03, "drift_of_the_total_energy_%_of_the_kick": 2.1}, {"kick_eV": 27.68, "outcome": "HfFO₂ leaves", "after_fs": 185, "steps_calculated": 105, "highest_rise_Å": 6.19, "kinetic_energy_along_the_normal_eV": 8.12, "binding_that_remains_eV": 0.56, "spare_eV": 7.29, "gained_by_changes_of_spin_state_eV": 0.02, "drift_of_the_total_energy_%_of_the_kick": 1.5}, {"kick_eV": 35.74, "outcome": "HfFO₂ leaves", "after_fs": 124, "steps_calculated": 81, "highest_rise_Å": 5.59, "kinetic_energy_along_the_normal_eV": 16.84, "binding_that_remains_eV": 0.66, "spare_eV": 15.9, "gained_by_changes_of_spin_state_eV": 0.03, "drift_of_the_total_energy_%_of_the_kick": 1.0}], "the_slowest_flight_that_left": {"about": "In r²SCAN, after the kick of 23.09 eV. The rise, the kinetic energy and the pull are along the normal, for the centre of mass of the kicked atoms with any ligands that hung on them, less any that have broken away. Their moment is that within the PAW spheres, which hold only part of it.", "columns": ["fs", "rise_Å", "kinetic_energy_eV", "the_cell's_potential_energy_eV", "pull_back_eV_per_Å", "moment_μB"], "rows": [[10.32, 0.51, 21.07, 1.84, 6.55, 0.0], [22.05, 1.04, 17.76, 3.76, 5.37, 0.0], [34.78, 1.58, 15.18, 5.49, 4.43, 0.0], [46.16, 2.03, 13.3, 7.68, 3.98, 0.0], [60.86, 2.56, 11.28, 9.69, 3.94, 0.0], [74.2, 3.01, 9.23, 10.82, 5.35, 0.0], [91.55, 3.51, 6.53, 12.35, 5.15, 0.0], [113.76, 4.02, 3.54, 13.36, 5.28, 0.0], [142.11, 4.53, 2.93, 13.54, 0.9, 0.0], [170.73, 5.01, 2.09, 15.14, 1.15, 0.0], [204.15, 5.51, 2.24, 15.31, -0.55, 0.0], [239.5, 6.03, 1.48, 16.0, 2.25, 0.0]], "hardest_pull_eV_per_Å": 6.67, "at_a_rise_of_Å": 0.6, "as_HfFO₂_comes_clear": {"angle_from_the_normal_deg": 38, "kinetic_energy_of_its_sideways_motion_eV": 1.09, "kinetic_energy_of_its_rotation_and_vibration_eV": 1.37, "kinetic_energy_of_the_slab_eV": 2.56, "largest_move_of_an_atom_of_the_slab_Å": 1.28}}, "least_energy_of_a_particle_that_could_give_the_kick": {"about": "By the kinematics of one elastic head-on collision, from the r²SCAN threshold. They hold only for one direct hit from behind the atom, as by an electron that has crossed a thin foil, and aren't thresholds for a plasma's ions.", "an_ion_eV": {"He": 264.0, "Ne": 62.1, "Ar": 37.9, "Kr": 26.1, "Xe": 23.2}, "an_electron_keV": 954.0}, "tests_of_the_method": {"The frozen removal energy in r²SCAN on a shifted 2×2 mesh": {"eV": 25.33, "difference_eV": 0.02, "difference_%": 0.1}}, "structure": {"about": "In Å, with atoms counted from 0.", "cell": [[10.179, 0.0, 0.0], [0.0, 10.368, 0.0], [0.0, 0.0, 24.3]], "symbols": ["O", "O", "O", "O", "O", "O", "O", "O", "Hf", "Hf", "Hf", "Hf", "Hf", "Hf", "Hf", "Hf", "O", "O", "O", "O", "O", "O", "O", "O", "O", "O", "O", "O", "O", "O", "O", "O", "Hf", "Hf", "Hf", "Hf", "Hf", "Hf", "Hf", "Hf", "O", "O", "O", "O", "O", "O", "O", "O", "O", "O", "O", "O", "O", "O", "O", "O", "Hf", "Hf", "Hf", "Hf", "Hf", "Hf", "Hf", "Hf", "O", "O", "O", "O", "O", "O", "O", "O", "O", "O", "O", "O", "O", "O", "O", "O", "Hf", "Hf", "Hf", "Hf", "Hf", "Hf", "Hf", "Hf", "O", "O", "O", "O", "O", "O", "O", "F", "F"], "positions": [[4.043, 3.686, 2.0], [4.043, 8.87, 2.0], [9.132, 3.686, 2.0], [9.132, 8.87, 2.0], [1.29, 1.035, 2.263], [1.29, 6.219, 2.263], [6.38, 1.035, 2.263], [6.38, 6.219, 2.263], [2.806, 4.949, 2.895], [2.806, 10.134, 2.895], [7.896, 4.949, 2.895], [7.896, 10.134, 2.895], [0.106, 2.399, 3.099], [0.106, 7.583, 3.099], [5.196, 2.399, 3.099], [5.196, 7.583, 3.099], [1.55, 3.67, 3.667], [1.55, 8.854, 3.667], [6.64, 3.67, 3.667], [6.64, 8.854, 3.667], [3.633, 1.3, 3.998], [3.633, 6.484, 3.998], [8.723, 1.3, 3.998], [8.723, 6.484, 3.998], [3.923, 3.98, 4.558], [3.913, 9.151, 4.596], [9.01, 3.976, 4.582], [9.001, 9.171, 4.606], [0.862, 1.609, 4.997], [0.863, 6.792, 5.006], [5.959, 1.598, 4.973], [5.957, 6.79, 4.994], [2.482, 2.804, 5.446], [2.456, 8.005, 5.479], [7.567, 2.795, 5.454], [7.549, 7.997, 5.464], [4.772, 0.218, 5.808], [4.738, 5.415, 5.81], [9.827, 0.253, 5.831], [9.841, 5.405, 5.825], [1.224, 4.158, 6.292], [1.22, 9.375, 6.299], [6.338, 4.19, 6.255], [6.327, 9.335, 6.304], [3.204, 1.278, 6.692], [3.168, 6.478, 6.731], [8.259, 1.276, 6.686], [8.279, 6.493, 6.736], [3.611, 3.831, 7.081], [3.551, 8.997, 7.208], [8.713, 3.838, 7.158], [8.666, 9.012, 7.218], [0.461, 1.029, 7.707], [0.42, 6.16, 7.698], [5.591, 0.986, 7.602], [5.503, 6.157, 7.687], [2.088, 4.944, 8.073], [2.056, 10.139, 8.083], [7.149, 4.932, 8.055], [7.157, 10.158, 8.116], [4.411, 2.405, 8.39], [4.265, 7.509, 8.528], [9.507, 2.494, 8.534], [9.356, 7.534, 8.465], [0.912, 3.656, 9.044], [0.747, 8.766, 8.923], [6.025, 3.526, 8.863], [5.766, 8.885, 8.957], [2.897, 1.267, 9.283], [2.729, 6.382, 9.4], [8.045, 1.281, 9.305], [7.783, 6.488, 9.355], [3.396, 3.841, 9.62], [3.057, 9.1, 9.876], [8.274, 4.0, 9.77], [8.146, 9.142, 9.895], [5.303, 1.578, 10.239], [5.032, 6.808, 10.367], [0.13, 1.772, 10.478], [-0.005, 6.71, 10.445], [1.963, 2.659, 10.747], [1.434, 8.087, 10.753], [6.783, 2.859, 10.835], [6.481, 8.109, 10.803], [4.086, 0.201, 10.927], [3.813, 5.217, 11.062], [9.036, 0.33, 10.983], [8.614, 5.653, 11.055], [0.344, 9.412, 11.629], [5.418, 9.396, 11.786], [2.851, 1.297, 11.908], [7.717, 1.385, 11.903], [7.588, 6.963, 11.982], [2.26, 4.247, 11.85], [5.445, 4.181, 11.514], [2.721, 7.005, 11.951], [8.152, 4.104, 12.258]], "held_atoms": [0, 1, 2, 3, 4, 5, 6, 7, 8, 9, 10, 11, 12, 13, 14, 15, 16, 17, 18, 19, 20, 21, 22, 23], "kicked_atoms": [82], "direction_of_the_kick": [0, 0, 1], "moves_of_over_0.2_Å_by_the_end_of_the_trial_at_23.09_eV": {"O 27": [-0.1, 0.03, 0.22], "Hf 35": [-0.15, 0.07, 0.17], "O 41": [-0.1, -0.12, 0.19], "O 43": [-0.18, -0.05, 0.17], "O 44": [-0.13, -0.17, -0.16], "O 48": [0.03, -0.09, 0.2], "O 51": [-0.26, 0.05, 0.4], "O 54": [-0.14, 0.14, -0.07], "Hf 56": [0.0, -0.22, -0.06], "Hf 57": [0.1, 0.24, 0.01], "Hf 59": [-0.26, 0.19, 0.37], "Hf 60": [0.21, 0.07, 0.47], "Hf 63": [0.17, 0.05, -0.09], "O 64": [0.17, -0.24, 0.01], "O 65": [-0.21, 0.38, 0.15], "O 66": [0.1, 0.19, 0.14], "O 67": [0.1, -0.23, 0.29], "O 69": [-0.24, 0.04, -0.15], "O 70": [0.18, -0.22, 0.18], "O 72": [-0.03, 0.03, 0.51], "O 73": [-0.2, 0.1, 0.18], "O 74": [0.28, 0.19, -0.04], "O 75": [-0.45, 0.31, 1.16], "O 76": [0.26, -0.48, -0.11], "O 77": [-0.35, -0.05, 0.25], "O 78": [-0.16, 0.2, 0.32], "O 79": [0.06, 0.3, -0.04], "Hf 80": [-0.12, 0.07, 0.2], "Hf 81": [-0.35, 0.64, 0.13], "Hf 82": [0.79, -0.99, 6.42], "Hf 83": [-0.11, -0.23, 0.33], "Hf 84": [0.09, -0.16, 0.16], "Hf 85": [-0.84, 0.54, -0.14], "Hf 86": [-0.1, 0.23, 0.55], "Hf 87": [0.25, 0.01, -0.12], "O 88": [-0.16, 0.42, 0.57], "O 89": [-0.24, -0.37, 0.36], "O 91": [-0.31, 1.39, 3.78], "O 92": [-0.21, -0.61, -0.03], "O 93": [-0.88, 0.31, -0.21], "O 94": [2.43, -4.26, 5.54], "F 95": [-0.48, 0.38, 0.07], "F 96": [-0.13, -1.04, 6.42]}}, "run_times": ["r²SCAN relaxation in VASP (97 atoms): 873 s on 16 vCPUs (AMD EPYC).", "single point in VASP (r²SCAN), 9 runs (93 to 97 atoms): 111 to 1,688 s each on 16 vCPUs (AMD EPYC, Intel Xeon).", "single points of a free atom or molecule in VASP, in several spin states (r²SCAN), 6 runs (1 to 4 atoms): 166 to 712 s each on 16 vCPUs (AMD EPYC, Intel Xeon).", "a leg of a r²SCAN trajectory in VASP, 23 runs (97 atoms): 1,728 to 5,078 s each on 16 vCPUs (AMD EPYC, Intel Xeon).", "single points in VASP (r²SCAN, r²SCAN+rVV10, PBEsol, RPBE), 2 runs (96 to 97 atoms): 250 to 871 s each on 16 vCPUs (AMD EPYC).", "single points of a free atom or molecule in VASP, in several spin states (r²SCAN, r²SCAN+rVV10, PBEsol, RPBE) (1 atoms): 642 s on 16 vCPUs (AMD EPYC).", "r²SCAN single point in VASP, with Bader's charges by critic2 (97 atoms): 220 s on 16 vCPUs (AMD EPYC).", "single points in VASP (r²SCAN, HSE06), 2 runs (96 to 97 atoms): 937 to 3,065 s each on 16 vCPUs (AMD EPYC, Intel Xeon).", "single points of a free atom or molecule in VASP, in several spin states (r²SCAN, HSE06) (1 atoms): 798 s on 16 vCPUs (Intel Xeon)."]}